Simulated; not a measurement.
{"formula": "ThNBr", "space_group": "P4/nmm", "property": "point defect", "of": {"defect": "Y on Th's site"}, "method": {"name": "r²SCAN+rVV10 supercell at one k-point, searched from several starting structures in PBEsol, relaxed in VASP, given its energies by single points in our DFT code, corrected for its size, and set against HSE06's band edges", "program": "VASP 6.6.1 for the supercells' structures, with our DFT code for their energies, our DFT code for the band edges and the permittivity, and pydefect 0.10.1 for the correction", "known_error": "Twenty-four acceptors' levels were 0.26 eV from measured ones on average, and mostly too deep; formation energies were 0.5 eV off for Schottky and Frenkel pairs, nearly all in halides, and a like calculation of neutral oxygen vacancies was 0.8 eV off. All those tests but the oxygen vacancies' had VASP's energies for the supercells, and not our DFT code's. The cells weren't relaxed again in our DFT code, which would usually change the energies only slightly."}, "notes": ["Charges from +3 to −1 were calculated, in a supercell of 48 atoms whose images lie 11.2 Å apart. There, at one mean-value k-point, away from Γ, VASP relaxed 13 defect structures with PBEsol, and then, with r²SCAN+rVV10, the best at each charge that the defect held. A relaxation stops, often at its first step in the second functional, once it is predicted to gain under 4 meV more in the first or 8 meV in the second, and that gain is counted. One that runs out of steps may have up to 50 meV left. The size correction (after Kumagai and Oba) uses a static permittivity of 11 to 25 by axis.", "The remaining notes are on the crystal's structure and ground state.", "The gap in r²SCAN+rVV10 is typically 20 to 30% too narrow, by our tests."], "caution": "Some of these results are doubtful; see the notes after them.", "structure": {"origin_choice": 2, "cell": {"a": 4.093, "c": 7.585}, "sites": [["Th", "2c", 0.25, 0.25, 0.1514], ["N", "2a", 0.75, 0.25, 0], ["Br", "2c", 0.25, 0.25, 0.6334]], "relaxed_in": "r²SCAN+rVV10", "starting_structure": "a calculated one from the Materials Project"}, "values": {"host_band_gap_eV": 3.63, "stable_charges": [3, -1], "further_charges_may_be_stable": true, "transition_levels": [{"charges": "+3/-1", "above_valence_band_eV": 0.89, "below_conduction_band_eV": 2.74}], "formation_energy_with_fermi_level_at_valence_band_top_eV": {"+3": -1.31, "+2": -0.21, "+1": 1.45, "-1": 2.25}, "formation_energy_with_fermi_level_in_mid_gap_eV": 0.43, "growth_for_these_energies": {"favours_the_defect": "most", "chemical_potentials_from_elements_at_0_K_eV": {"Y": -3.04, "Th": -3.88}, "in_equilibrium_with": ["N₂ gas at 1000 K and 1 bar", "solid YN from the Materials Project", "solid Y₂NBr₃ (structure by analogy)"]}}, "ground_state": {"method": "r²SCAN+rVV10", "program": "our DFT code", "energy_above_hull_meV_per_atom": 0, "magnetic_order": "none"}, "notes_on_the_results": {"notes": ["Aligned by the mean electrostatic potential, HSE06's valence-band top lies 0.43 eV below r²SCAN+rVV10's, and its conduction-band bottom 0.33 eV above r²SCAN+rVV10's, whose gap is 2.87 eV with the supercell's settings. These values leave out spin–orbit coupling, which hardly changes the ground state's gap. Unless it is said below, a deep level stays put while those edges move, so its depth changes by that edge's shift.", "The formation energies and levels are from single points in our DFT code with r²SCAN+rVV10, at the same k-point, on the structures that VASP relaxed: the perfect cell's and the defect's at charges of +3, +2, +1, 0 and −1. The elements' energies are our DFT code's too, as the chemical potentials are. The structures, the spins, the orbitals that decide which states count and the trapped hole's binding are VASP's. So are r²SCAN's own gap and band edges above.", "The level (+3/−1) is where those two charges cross, but the charge 0 may be stable between them, since the search for a trapped hole found only one that has at most a quarter of its orbital on any one atom, and whose depth this method can't give. Such a carrier can still be a small polaron that one atom shares with its neighbours. By r²SCAN or r²SCAN+rVV10, with the self-interaction taken out, most that we examined had over two thirds of their orbital on seven atoms. Whatever that state's energy, the charges +1 and −1 cross 0.40 eV above the valence-band top and 3.23 eV below the conduction-band bottom, so the acceptor level is at least that deep. The charge of +3 may not be stable at all, since the state at a charge of 0 may lie lower.", "At a charge of −1, it has 4 N at 2.32 Å and 4 Br at 3.37 Å, where Th had 4 N at 2.35 Å and 4 Br at 3.32 Å. At a charge of +3, it has 4 N at 2.31 to 2.34 Å and 3 Br at 2.95 to 3.14 Å, where Th had 4 N at 2.35 Å and 4 Br at 3.32 Å (of which 1 Br is now 3.55 Å away), and lies 0.5 Å off the site, and 2 N atoms have moved 0.8 Å off their sites, and two N have formed a bond of 1.31 Å.", "Much of the conduction-band bottom lies on Th, whose 5f levels r²SCAN+rVV10 misplaces, so the defect's levels are less sure than usual.", "These further numbers aren't settled. A state at a charge of 0 isn't counted, since a carrier might trap itself more deeply. If it is counted, then by r²SCAN+rVV10's own states, at +3, +2, +1, 0 and −1, the metastable (0/−1) lies 0.08 eV above the valence-band top, and (+3/−1) lies 0.89 eV above the valence-band top. A carrier in a wide orbital is counted from its band edge there, and moves with it from r²SCAN to HSE06. The energy of a hole in a wide orbital depends on the cell. At its one k-point, the perfect crystal's highest filled level lies 0.05 eV below the valence-band top. At a charge of 0 the search for a trapped hole found one that is bound by 0.37 eV, but only 22% of it lies on its leading atom. The distortion that traps the hole costs 0.71 eV, so that its light would peak at 2.54 eV.", "Br₂ and N₂ are taken as no richer than at 1000 K and 1 bar, and all else is at 0 K. With the Fermi level less than 0.44 eV above the valence-band top, or less than 1.38 eV below the conduction-band bottom, its energy is below zero, so it would form until it had pushed the Fermi level back.", "This Y has no valence electron left to give once the defect's charge is −1, so at +3 the further holes are on the host's atoms. Only the nearest neighbours are listed, so longer bonds may be left out. Where Y has a partly filled d shell, its levels are less sure, since r²SCAN misplaces such a shell. HSE06 often makes so wide a gap too narrow, by a few tenths of an eV or, in the widest, by over 2 eV, so levels may lie further from one edge or both than is given, and one just inside the true gap may be missed. The edges' error also passes into the formation energies of charged states, and of those with a shallow or localised carrier.", "The remaining notes are on the crystal's structure and ground state.", "The crystal's strongest bonds, judged by their lengths, formed layers before its relaxation, and now form a three-dimensional network."]}, "run_times": {"this_property": ["Our DFT code, r²SCAN single point, 2 runs (6 atoms): 5 s (64 k-points) and 7 s (294 k-points) on 4 vCPUs (AMD EPYC).", "Our DFT code, r²SCAN single point with band energies, 2 runs (6 atoms, 64 k-points): 6 s (bands at 10 k-points) and 8 s (bands at 67 k-points) on 4 vCPUs (AMD EPYC).", "Our DFT code, HSE06 single point with band energies (6 atoms, 64 k-points, bands at 1 k-point): 24 s on 16 vCPUs (AMD EPYC).", "Our DFT code, r²SCAN single point with band energies (6 atoms, 144 k-points, bands at 4 k-points): 8 s on 4 vCPUs (AMD EPYC).", "Our DFT code, r²SCAN DFPT Γ-point phonons, permittivity and Born charges with their ground state (6 atoms, 64 k-points, further k-points of its own for the field's response): 33 s on 4 vCPUs (AMD EPYC).", "pydefect, finite-size charge corrections, 18 runs: 1 to 3 s each on 4 vCPUs, summing to 42 s.", "Our DFT code, r²SCAN+rVV10 single point, 6 runs (48 atoms, 1 k-point): from 22 s (charged cell) to 61 s (spin-polarised) on 4 vCPUs (Intel Xeon), summing to 3.5 min.", "Our DFT code, r²SCAN+rVV10 single point with band energies (6 atoms, 144 k-points, bands at 4 k-points): 7 s on 4 vCPUs (Intel Xeon).", "Its runs, timed or not, include those on the perfect crystal, and any on an element, but not those behind its hull of competing phases."]}}